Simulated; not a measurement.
{"formula": "C14H9Cu2N5S2", "space_group": "P-1", "property": "electric field gradients and quadrupole couplings", "method": {"name": "r²SCAN+rVV10", "program": "dft", "known_error": "In our tests on 74 crystals, 83 quadrupole couplings of various elements lay typically 10% from the measured ones, and within 25% four times in five, though small ones can be far off."}, "notes": ["The gradients are for atoms at rest. Vzz is the tensor's principal value of largest size. A coupling is the size of eQVzz/h, for the isotope's tabulated quadrupole moment Q (Stone, IAEA, INDC(NDS)-0833, 2021). A site's number counts its element's sites in the structure's order.", "Our tests had no ²H, and no ¹⁴N in a molecule. Where water or a CH₃, NH₃ or NH₄ group turns, a measured coupling is an average, and can be far smaller.", "The remaining notes are on the crystal's structure and ground state.", "r²SCAN+rVV10 puts Cu's and Ag's filled d levels too high, so such a compound's gap is typically 0.6 to 1.1 eV too narrow, and can close."], "caution": "Some of these results are doubtful; see the notes after them.", "values": {"sites": {"Cu1": {"Vzz_1e21_V_per_m2": -5.15, "asymmetry": 0.55, "Vzz_axis": "towards a neighbouring N", "isotope": "63Cu", "quadrupole_coupling_size_MHz": 27.4, "highest_NQR_line_MHz": 14.4}, "Cu2": {"Vzz_1e21_V_per_m2": 5.46, "asymmetry": 0.97, "isotope": "63Cu", "quadrupole_coupling_size_MHz": 29.1, "highest_NQR_line_MHz": 16.7}, "C1": {"Vzz_1e21_V_per_m2": 2.72, "asymmetry": 0.86}, "C2": {"Vzz_1e21_V_per_m2": -2.97, "asymmetry": 0.16}, "C3": {"Vzz_1e21_V_per_m2": 2.59, "asymmetry": 0.11}, "C4": {"Vzz_1e21_V_per_m2": 2.7, "asymmetry": 0.06}, "C5": {"Vzz_1e21_V_per_m2": 2.46, "asymmetry": 0.26}, "C6": {"Vzz_1e21_V_per_m2": 3.04, "asymmetry": 0.91}, "C7": {"Vzz_1e21_V_per_m2": 2.86, "asymmetry": 0.05}, "C8": {"Vzz_1e21_V_per_m2": 2.81, "asymmetry": 0.56}, "C9": {"Vzz_1e21_V_per_m2": 2.91, "asymmetry": 0.16}, "C10": {"Vzz_1e21_V_per_m2": -2.26, "asymmetry": 0.29}, "C11": {"Vzz_1e21_V_per_m2": -2.75, "asymmetry": 0.1}, "C12": {"Vzz_1e21_V_per_m2": -1.86, "asymmetry": 0.23}, "C13": {"Vzz_1e21_V_per_m2": 2.33, "asymmetry": 0.38}, "C14": {"Vzz_1e21_V_per_m2": -2.73, "asymmetry": 0.07}, "N1": {"Vzz_1e21_V_per_m2": -6.21, "asymmetry": 0.15, "isotope": "14N", "quadrupole_coupling_size_MHz": 3.07, "highest_NQR_line_MHz": 2.42}, "N2": {"Vzz_1e21_V_per_m2": -2.94, "asymmetry": 0.45, "isotope": "14N", "quadrupole_coupling_size_MHz": 1.45, "highest_NQR_line_MHz": 1.25}, "N3": {"Vzz_1e21_V_per_m2": -5.62, "asymmetry": 0.29, "isotope": "14N", "quadrupole_coupling_size_MHz": 2.78, "highest_NQR_line_MHz": 2.28}, "N4": {"Vzz_1e21_V_per_m2": -4.79, "asymmetry": 0.74, "isotope": "14N", "quadrupole_coupling_size_MHz": 2.37, "highest_NQR_line_MHz": 2.22}, "N5": {"Vzz_1e21_V_per_m2": -3.72, "asymmetry": 0.34, "isotope": "14N", "quadrupole_coupling_size_MHz": 1.84, "highest_NQR_line_MHz": 1.53}, "H1": {"Vzz_1e21_V_per_m2": 2.78, "asymmetry": 0.09, "isotope": "2H", "quadrupole_coupling_size_MHz": 0.192, "highest_NQR_line_MHz": 0.148}, "H2": {"Vzz_1e21_V_per_m2": 2.93, "asymmetry": 0.07, "isotope": "2H", "quadrupole_coupling_size_MHz": 0.202, "highest_NQR_line_MHz": 0.155}, "H3": {"Vzz_1e21_V_per_m2": 2.86, "asymmetry": 0.08, "isotope": "2H", "quadrupole_coupling_size_MHz": 0.198, "highest_NQR_line_MHz": 0.152}, "H4": {"Vzz_1e21_V_per_m2": 2.88, "asymmetry": 0.06, "isotope": "2H", "quadrupole_coupling_size_MHz": 0.199, "highest_NQR_line_MHz": 0.152}, "H5": {"Vzz_1e21_V_per_m2": 2.87, "asymmetry": 0.06, "isotope": "2H", "quadrupole_coupling_size_MHz": 0.198, "highest_NQR_line_MHz": 0.152}, "H6": {"Vzz_1e21_V_per_m2": 2.78, "asymmetry": 0.08, "isotope": "2H", "quadrupole_coupling_size_MHz": 0.192, "highest_NQR_line_MHz": 0.148}, "H7": {"Vzz_1e21_V_per_m2": 3.23, "asymmetry": 0.16, "isotope": "2H", "quadrupole_coupling_size_MHz": 0.224, "highest_NQR_line_MHz": 0.176}, "H8": {"Vzz_1e21_V_per_m2": 2.83, "asymmetry": 0.06, "isotope": "2H", "quadrupole_coupling_size_MHz": 0.196, "highest_NQR_line_MHz": 0.149}, "H9": {"Vzz_1e21_V_per_m2": 2.88, "asymmetry": 0.07, "isotope": "2H", "quadrupole_coupling_size_MHz": 0.199, "highest_NQR_line_MHz": 0.152}, "S1": {"Vzz_1e21_V_per_m2": 21.2, "asymmetry": 0.33, "isotope": "33S", "quadrupole_coupling_size_MHz": 35.6, "highest_NQR_line_MHz": 18.1}, "S2": {"Vzz_1e21_V_per_m2": 21.2, "asymmetry": 0.42, "isotope": "33S", "quadrupole_coupling_size_MHz": 35.6, "highest_NQR_line_MHz": 18.3}}}, "structure": {"cell": {"a": 8.702, "b": 8.656, "c": 9.191, "alpha": 82.03, "beta": 89.35, "gamma": 84.2}, "sites": [["Cu", "2i", 0.0414, 0.3605, 0.2803], ["Cu", "2i", 0.3473, 0.3199, 0.6749], ["C", "2i", 0.049, 0.8413, 0.4529], ["C", "2i", 0.1239, 0.3639, 0.9603], ["C", "2i", 0.1498, 0.91, 0.3521], ["C", "2i", 0.1779, 0.8591, 0.9714], ["C", "2i", 0.2136, 0.9867, 0.8735], ["C", "2i", 0.2465, 0.7457, 0.615], ["C", "2i", 0.2902, 0.7357, 0.0222], ["C", "2i", 0.3073, 0.8935, 0.385], ["C", "2i", 0.3547, 0.8097, 0.5205], ["C", "2i", 0.3658, 0.9884, 0.8253], ["C", "2i", 0.3827, 0.4832, 0.3601], ["C", "2i", 0.4203, 0.962, 0.2851], ["C", "2i", 0.4427, 0.7361, 0.9764], ["C", "2i", 0.4777, 0.8644, 0.8772], ["N", "2i", 0.0946, 0.7596, 0.5831], ["N", "2i", 0.1227, 0.3378, 0.0894], ["N", "2i", 0.3883, 0.0988, 0.1934], ["N", "2i", 0.4324, 0.0954, 0.7247], ["N", "2i", 0.4884, 0.5479, 0.3132], ["H", "2i", 0.0739, 0.148, 0.5706], ["H", "2i", 0.0602, 0.8527, 0.009], ["H", "2i", 0.1055, 0.974, 0.249], ["H", "2i", 0.1278, 0.0822, 0.8338], ["H", "2i", 0.2567, 0.6384, 0.0992], ["H", "2i", 0.2809, 0.6802, 0.7206], ["H", "2i", 0.2863, 0.1683, 0.185], ["H", "2i", 0.4753, 0.796, 0.5521], ["H", "2i", 0.4704, 0.3584, -0.0165], ["S", "2i", 0.1174, 0.3969, 0.7805], ["S", "2i", 0.2406, 0.3903, 0.4371]], "relaxed_in": "r²SCAN+rVV10", "starting_structure": "a measured one from the Crystallography Open Database"}, "ground_state": {"method": "r²SCAN+rVV10", "program": "dft", "energy_above_hull_meV_per_atom": 213, "magnetic_order": "none"}, "notes_on_the_results": {"notes": ["By Löwdin's projections, Cu1's d orbitals hold 9.73 electrons, and dxy + dx²−y² − (dxz + dyz)/2 − dz² is +0.09, with z along the axis of Vzz; Cu2's d orbitals hold 9.75 electrons, and dxy + dx²−y² − (dxz + dyz)/2 − dz² is −0.02, with z along the axis of Vzz. These counts move charge from anions to cations, so they compare only between sites with like neighbours, and to about 0.03 electron. A positive imbalance makes Vzz more positive, but uneven p orbitals, which aren't counted, often outweigh it.", "Where the asymmetry is near 1, Vzz's sign and axis say little.", "The remaining notes are on the crystal's structure and ground state.", "Its volume ends 6% smaller than in the measured structure from which it began. The calculation leaves out thermal and zero-point expansion."]}, "run_times": {"this_property": ["r²SCAN+rVV10 single point with electric field gradients (64 atoms, 60 k-points): 37 s on 16 vCPUs (AMD EPYC).", "r²SCAN+rVV10 single point (64 atoms, 60 k-points): 64 s on 16 vCPUs (AMD EPYC).", "Together these used 27 vCPU-minutes."]}}